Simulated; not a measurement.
{"formula": "La2Mg6Ge3", "space_group": "P-62m", "property": "orbital make-up of the electronic states", "method": {"name": "r²SCAN, with Löwdin's projections of the states", "program": "our DFT code", "known_error": "In our tests on 61 crystals, our DFT code and VASP agreed within 0.05 eV on a centre and 1 point on a share nine times in ten, but another choice of orbitals often changes a share by 10 to 60% of itself, and typically moves a centre by 0.1 eV, or by 0.3 for an early metal's d and 0.7 for a metal's p."}, "notes": ["Our DFT code projects the states on free atoms' orbitals, made orthogonal by Löwdin's method, and our own script averages over energy, so counts and shares are approximate.", "A shell's centre is the mean energy of the middle 80% of its filled states, over all its element's atoms, and its marks are the means around their 10% and 90% points. Its count includes its share of the bonds, so a formally empty shell has one too.", "Energies are from the Fermi level, and states are counted down to −12 eV, or −17 for La 5d, Ge 4s and Ge 4p. A shell may have gaps between its marks, so its centre is a mean and needn't be a level. Weight in a distant band can pull a mark far out, and the centre too.", "Densities of states are of both spins, and are converged to about 5%, except beside narrow peaks and in dips. Those at the Fermi level are averaged over about 0.1 eV, so beside a steep edge they take in its tail.", "The d shell of La is wide enough to take in part of the neighbours' states, so its weight in the filled states and at the Fermi level can be too high.", "The f shell of La is empty in the free atom, so its count is mixed in from other states, and its weight in the filled states and at the Fermi level depends much on the projection."], "caution": "Some of these results are doubtful; see the notes after them.", "structure": {"cell": {"a": 8.259, "c": 4.369}, "sites": [["La", "2c", "1/3", "2/3", 0], ["Mg", "3f", 0.2049, 0, 0], ["Mg", "3g", 0.7083, 0, 0.5], ["Ge", "3g", 0.388, 0, 0.5]], "relaxed_in": "r²SCAN", "starting_structure": "a calculated one from the Alexandria database"}, "values": {"filled_shells": {"La 5d": {"electrons_per_atom": 2.4, "centre_eV": -2.04, "lower_mark_eV": -6.3, "upper_mark_eV": -0.5}, "La 4f": {"electrons_per_atom": 0.2, "centre_eV": -1.41, "lower_mark_eV": -3.8, "upper_mark_eV": -0.4}, "Ge 4s": {"electrons_per_atom": 1.6, "centre_eV": -8.64, "lower_mark_eV": -9.2, "upper_mark_eV": -5.5}, "Ge 4p": {"electrons_per_atom": 3.9, "centre_eV": -2.37, "lower_mark_eV": -4.2, "upper_mark_eV": -1.0}}, "states_at_the_fermi_level_per_eV_per_atom": 0.14, "mean_states_per_eV_per_atom_in_ranges_from_the_fermi_level": {"−1.5 to 0 eV": 0.39, "−0.3 to 0 eV": 0.1, "0 to 0.3 eV": 0.18, "0 to 1.5 eV": 0.51}, "shares_at_the_fermi_level_percent": {"La 5d": 35, "Ge 4p": 14, "La 4f": 4, "Ge 4s": 2, "the rest": 45}, "states_at_the_fermi_level_per_eV_per_atom_of_its_element": {"La 5d": 0.26, "La 4f": 0.033, "Ge 4s": 0.009, "Ge 4p": 0.07}}, "ground_state": {"method": "r²SCAN", "program": "our DFT code", "energy_above_hull_meV_per_atom": 23, "magnetic_order": "none"}, "notes_on_the_results": {"notes": ["Within 1.5 eV of the Fermi level the density of states, per eV and atom and averaged over about 0.1 eV, is highest (1.47) at the upper end of that range. Within 1.5 eV of the Fermi level it is lowest (0.091) at −0.10 eV.", "The rest of the states lies in shells that aren't named, such as most elements' outer s, or in no orbital, as between the atoms. At the Fermi level it is so large that the named shells are a poor description. Most metals' empty p shells aren't projected on, so their neighbours' counts and shares take in part of that weight."]}, "run_times": {"this_property": ["Our DFT code, r²SCAN single point with density of states (11 atoms, 200 k-points, 1,215-point k-mesh for the density of states): 20 s on 16 vCPUs (AMD EPYC)."]}}